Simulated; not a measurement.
{"formula": "Ba2GaGe", "space_group": "P2_1/m", "property": "altermagnetism and spin splitting", "method": {"name": "r²SCAN", "program": "dft", "known_error": "Its classing of a given order agreed with a second analysis for all 137 antiferromagnets in our tests, so it is as sure as the calculated order and structure."}, "caution": "The crystal's structure or ground state is in some doubt; see the notes after the results.", "structure": {"cell": {"a": 6.769, "b": 4.377, "c": 9.774, "beta": 108.28}, "sites": [["Ba", "2e", 0.2052, 0.25, 0.4304], ["Ba", "2e", 0.7105, 0.25, 0.9305], ["Ga", "2e", 0.66, 0.25, 0.2789], ["Ge", "2e", 0.157, 0.25, 0.7822]], "relaxed_in": "r²SCAN", "starting_structure": "a calculated one from the Alexandria database"}, "values": {"is_altermagnet": false, "largest_spin_moment_within_a_sphere_μB": 0.12}, "ground_state": {"method": "r²SCAN", "program": "dft", "energy_above_hull_meV_per_atom": 32, "magnetic_order": "antiferromagnetic"}, "notes_on_the_results": {"notes": ["In the calculated order, spins are parallel out to 4.38 Å, and opposed in all of the Ga–Ga pairs at 5.64 Å and in all at 5.67 Å. The real crystal's pattern can be another.", "It isn't an altermagnet, since an inversion takes one spin's atoms to the other's, which makes the two spins' bands the same at every k-point. None of the orders that were searched is one.", "The remaining notes are on the crystal's structure and ground state.", "Only some starts reach its moments, and DFT often gives such a metal moments that the real one lacks, so this one's may not be real."]}}